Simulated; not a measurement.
{"formula": "Na2Zn3SnAs4", "space_group": "Cm", "property": "relaxed structure and formation energy", "method": {"name": "r²SCAN", "program": "dft", "known_error": "On compounds other than oxides and halides in our tests, it missed measured formation enthalpies by 0.06 eV per atom and volumes by 1.6% on average. Its competing phases and elements may have used any of our builds. Put on one zero, their energies agreed within 0.13 meV per atom in nine of ten, but about one magnetic run in fifty ended in another state."}, "notes": ["A learned potential took the relaxation's first steps, and DFT finished it. No distortion of lower symmetry was looked for, except any that an order of spins or orbitals brings, so the crystal may be unstable against one.", "The values with spin–orbit coupling rest on a further run, with no atom moved. All the others leave it out.", "The hull is built from a list of measured and predicted phases of these elements, in the same method. Most of those were relaxed by a learned potential and then loosely by DFT, which in a few left the potential's cell as it was.", "A label such as Na1 counts that element's sites, in the structure's order.", "Our list of phases has no other structure of this formula, so none was compared.", "r²SCAN puts grey tin, the reference for Sn, about 0.1 eV per atom too far below white tin, the metal (against the real difference in Mehl et al., arXiv:2010.07168). So a metal's formation energy can be about 0.1 eV too high for each Sn atom, as our fit to measured intermetallics also finds, with a wide scatter. That changes its energy above the hull only where elemental Sn is a competing phase."], "caution": "Some of these results are doubtful; see the notes after them.", "values": {"formation_energy_eV_per_atom": -0.41, "energy_above_hull_meV_per_atom": 19, "cohesive_energy_eV_per_atom": 2.54, "band_gap_eV": 0.0, "states_at_fermi_level_per_eV_per_atom": 0.007, "unenhanced_sommerfeld_coefficient_mJ_per_K2_per_mol_of_atoms": 0.018, "density_g_per_cm3": 4.87, "volume_Å3_per_atom": 22.51, "magnetic_order": "none", "formation_energy_with_spin_orbit_eV_per_atom": -0.41, "band_gap_with_spin_orbit_eV": 0.0, "states_at_fermi_level_with_spin_orbit_per_eV_per_atom": 0.007, "dimensions_of_bonding": 3, "is_polar": true, "nearest_neighbours_Å": {"Zn–As": 2.38, "Sn–As": 2.62, "Na–As": 2.96}, "neighbours": {"Na1": "6 As (1 at 2.96, 4 at 3.08 and 1 at 3.18 Å) [NaAs₆ octahedron, angles 77 to 100°]", "Na2": "6 As at 3.09 to 3.27 Å [NaAs₆ octahedron, angles 82 to 97°]", "Zn1": "3 As (1 at 2.38 and 2 at 2.46 Å), 3 Na (1 at 3.26 and 2 at 3.33 Å) and 1 Zn at 3.28 Å [ZnAs₃ trigonal plane]", "Zn2": "4 As (2 at 2.52, 1 at 2.55 and 1 at 2.59 Å) and 3 Zn (2 at 2.94 and 1 at 3.28 Å) [ZnAs₄ tetrahedron, angles 100 to 115°]", "Zn3": "4 As (2 at 2.43, 1 at 2.54 and 1 at 2.87 Å) and 2 Zn at 2.94 Å [ZnAs₄ tetrahedron, uneven bonds, angles 101 to 117°]", "Sn": "4 As (1 at 2.62, 1 at 2.64 and 2 at 2.65 Å) [SnAs₄ tetrahedron, angles 103 to 114°]", "As1": "4 Zn (1 at 2.38, 2 at 2.43 and 1 at 2.59 Å) and 3 Na (1 at 2.96 and 2 at 3.09 Å)", "As2": "1 Zn at 2.55 Å, 2 Sn at 2.65 Å and 3 Na (2 at 3.08 and 1 at 3.19 Å)", "As3": "3 Zn (2 at 2.46 and 1 at 2.54 Å), 1 Sn at 2.64 Å and 3 Na (2 at 3.08 and 1 at 3.27 Å)", "As4": "3 Zn (2 at 2.52 and 1 at 2.87 Å), 1 Sn at 2.62 Å and 3 Na (2 at 3.16 and 1 at 3.18 Å)"}, "shortest_distances_of_other_pairs_Å": {"Zn–Sn": 3.3, "Na–Sn": 3.66}, "lowest_mixture_of_other_formulas": [{"formula": "NaZnAs", "space_group": "P4/nmm", "share_of_atoms": 0.6, "formation_energy_eV_per_atom": -0.541, "structure_is_from": "the Materials Project"}, {"formula": "ZnSnAs2", "space_group": "I-42d", "share_of_atoms": 0.4, "formation_energy_eV_per_atom": -0.261, "structure_is_from": "the Materials Project"}], "energy_above_that_mixture_meV_per_atom": 19}, "structure": {"cell": {"a": 16.739, "b": 4.151, "c": 7.167, "beta": 115.3}, "sites": [["Na", "2a", 0, 0, 0], ["Na", "2a", 0.4876, 0, 0.4848], ["Zn", "2a", 0.1421, 0, 0.8003], ["Zn", "2a", 0.288, 0, 0.6081], ["Zn", "2a", 0.6659, 0, 0.3521], ["Sn", "2a", 0.8047, 0, 0.135], ["As", "2a", 0.1172, 0, 0.4482], ["As", "2a", 0.364, 0, 1.0008], ["As", "2a", 0.6304, 0, 0.9706], ["As", "2a", 0.8552, 0, 0.5343]], "relaxed_in": "r²SCAN", "before_relaxation": {"source": "a calculated one, made by putting other elements into a structure from the Materials Project or the Crystallography Open Database and relaxing it with the learned potential PET-OMat", "space_group": "Cm", "cell": {"a": 16.927, "b": 4.212, "c": 7.257, "beta": 115.36}, "sites": [["Na", "2a", 0, 0, 0], ["Na", "2a", 0.4871, 0, 0.4854], ["Zn", "2a", 0.1445, 0, 0.8025], ["Zn", "2a", 0.2853, 0, 0.6059], ["Zn", "2a", 0.6683, 0, 0.355], ["Sn", "2a", 0.8043, 0, 0.1316], ["As", "2a", 0.1146, 0, 0.4456], ["As", "2a", 0.3631, 0, 0.997], ["As", "2a", 0.6292, 0, 0.9696], ["As", "2a", 0.8533, 0, 0.5334]]}}, "notes_on_the_results": {"notes": ["The states at the Fermi level are averaged over about 0.1 eV. The mesh of k-points doesn't resolve so few, so they and the Sommerfeld coefficient are only rough.", "Through its 6 As, Na1 shares edges with 6 Na, 5 Zn and 1 Sn, and corners with 5 Zn and 5 Sn. Through its 6 As, Na2 shares edges with 6 Na, 4 Zn and 2 Sn, and corners with 10 Zn and 1 Sn. Through its 3 As, Zn1 shares edges with 3 Na, and corners with 3 Na, 7 Zn (Zn–As–Zn 83 to 120°) and 2 Sn. Through its 4 As, Zn2 shares edges with 3 Na and 2 Zn, and corners with 6 Na, 3 Zn (Zn–As–Zn 83 to 111°) and 4 Sn. Through its 4 As, Zn3 shares edges with 3 Na, 2 Zn and 1 Sn, and corners with 6 Na and 6 Zn (Zn–As–Zn 112 to 120°). Through its 4 As, Sn shares edges with 3 Na and 1 Zn, and corners with 6 Na, 6 Zn and 2 Sn (Sn–As–Sn 103°).", "The formation energy is relative to bcc Na, hcp Zn, grey Sn and black As (not its usual form).", "No lower state came from starting with parallel spins.", "Any gap is under 0.05 eV, as the valence and conduction bands touch or nearly do. They are at most 0.01 eV apart.", "With spin–orbit coupling any gap is at most 0.05 eV.", "Its bands, in r²SCAN, touch or overlap only slightly, and that functional can close a real gap."]}, "run_times": {"relaxation_and_ground_state": ["The learned potential PET-MAD, first guess at the structure, which DFT may not use (10 atoms): 9 s on 4 vCPUs (AMD EPYC).", "r²SCAN single point, 5 runs (10 atoms): from 16 s (48 k-points, spin-polarised) to 49 s (135 k-points, light settings) on 4 vCPUs, summing to 2.5 min.", "r²SCAN relaxation (10 atoms, 200 k-points, 7 steps): 50 s on 4 vCPUs (AMD EPYC 9R45).", "r²SCAN single point with band energies, 3 runs (10 atoms, 240 k-points): from 31 s (bands at 13 k-points) to 80 s (bands at 282 k-points) on 4 vCPUs (Intel Xeon), summing to 2.8 min.", "r²SCAN single point with density of states (10 atoms, 80 k-points, 640-point k-mesh for the density of states): 42 s on 4 vCPUs (AMD EPYC 9R45).", "r²SCAN+SOC single point with density of states (10 atoms, 80 k-points, 640-point k-mesh for the density of states): 1.9 min on 16 vCPUs (AMD EPYC 9R45).", "r²SCAN+SOC single point with band energies (10 atoms, 80 k-points, bands at 12 k-points): 37 s on 4 vCPUs (Intel Xeon 6975P-C).", "Together these used 60 vCPU-minutes."]}}